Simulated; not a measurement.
{"formula": "Cu8Ge2As", "space_group": "Immm", "property": "electric field gradients and quadrupole couplings", "method": {"name": "r²SCAN", "program": "dft", "known_error": "In our tests on 74 crystals, 83 quadrupole couplings of various elements lay typically 10% from the measured ones, and within 25% four times in five, though small ones can be far off."}, "notes": ["The gradients are for atoms at rest. Vzz is the tensor's principal value of largest size. A coupling is the size of eQVzz/h, for the isotope's tabulated quadrupole moment Q (Stone, IAEA, INDC(NDS)-0833, 2021). A site's number counts its element's sites in the structure's order."], "caution": "Some of these results are doubtful; see the notes after them.", "values": {"sites": {"Cu1": {"Vzz_1e21_V_per_m2": 0.31, "asymmetry": 0.35, "Vzz_axis": "along a", "isotope": "63Cu", "quadrupole_coupling_size_MHz": 1.66, "highest_NQR_line_MHz": 0.848}, "Cu2": {"Vzz_1e21_V_per_m2": 0.35, "asymmetry": 0.53, "Vzz_axis": "along a", "isotope": "63Cu", "quadrupole_coupling_size_MHz": 1.88, "highest_NQR_line_MHz": 0.984}, "Cu3": {"Vzz_1e21_V_per_m2": -0.55, "asymmetry": 0.72, "Vzz_axis": "along its bonds to As and Cu", "isotope": "63Cu", "quadrupole_coupling_size_MHz": 2.93, "highest_NQR_line_MHz": 1.59}, "Ge": {"Vzz_1e21_V_per_m2": 4.29, "asymmetry": 0.15, "isotope": "73Ge", "quadrupole_coupling_size_MHz": 20.3, "highest_NQR_line_MHz": 3.38}, "As": {"Vzz_1e21_V_per_m2": -8.35, "asymmetry": 0.44, "isotope": "75As", "quadrupole_coupling_size_MHz": 62.8, "highest_NQR_line_MHz": 32.4}}}, "structure": {"cell": {"a": 4.036, "b": 5.965, "c": 12.034}, "sites": [["Cu", "4g", 0, 0.2781, 0], ["Cu", "4i", 0, 0, 0.1674], ["Cu", "8l", 0, 0.2335, 0.3421], ["Ge", "4j", 0.5, 0, 0.3261], ["As", "2b", 0, 0.5, 0.5]], "relaxed_in": "r²SCAN", "starting_structure": "a calculated one from the Alexandria database"}, "ground_state": {"method": "r²SCAN", "program": "dft", "energy_above_hull_meV_per_atom": 81, "magnetic_order": "none"}, "notes_on_the_results": {"notes": ["At Cu1, a coarser mesh of k-points changes the gradient by 11%.", "At Cu2, a coarser mesh of k-points changes the gradient by 19%.", "At Cu3, a coarser mesh of k-points changes the gradient by 9%.", "By Löwdin's projections, Cu1's d orbitals hold 9.77 electrons, and dxy + dx²−y² − (dxz + dyz)/2 − dz² is −0.05, with z along the axis of Vzz; Cu2's d orbitals hold 9.79 electrons, and dxy + dx²−y² − (dxz + dyz)/2 − dz² is 0.00, with z along the axis of Vzz; Cu3's d orbitals hold 9.75 electrons, and dxy + dx²−y² − (dxz + dyz)/2 − dz² is +0.01, with z along the axis of Vzz. These counts move charge from anions to cations, so they compare only between sites with like neighbours, and to about 0.03 electron. A positive imbalance makes Vzz more positive, but uneven p orbitals, which aren't counted, often outweigh it.", "At Ge and As, a coarser mesh of k-points may change the gradient by up to a quarter, or by 0.04 × 10²¹ V/m² where it is small."]}, "run_times": {"this_property": ["r²SCAN single point with electric field gradients (11 atoms, 1,280 k-points): 9 s on 16 vCPUs (AMD EPYC).", "r²SCAN single point with electric field gradients (11 atoms, 576 k-points): 65 s on 4 vCPUs (Intel Xeon).", "r²SCAN single point (11 atoms, 648 k-points): 96 s on 4 vCPUs (Intel Xeon).", "Together these used 13 vCPU-minutes."]}}